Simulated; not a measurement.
{"formula": "SnB5O7F3", "space_group": "Cmc2_1", "property": "second-order optical susceptibility", "method": {"name": "r²SCAN perturbation theory to third order, for the electrons at low frequency with the ions held", "program": "The DFT code, with our own scripts for the figures over directions", "known_error": "In our tests on 17 crystals with gaps over 1.5 eV in r²SCAN, a main entry was typically 15% from the one measured with infrared light and at worst 3 times it, in NaNO₂, and small entries were far rougher."}, "notes": ["The response has local fields but no excitons, and keeps r²SCAN's own gap, which is about 5.4 eV on its k-mesh, though a mesh can miss the band edges.", "d is half of χ⁽²⁾, in Voigt's notation with x, y and z along a, b and c. Symmetry, and Kleinman's at low frequency, gives the entries that aren't listed, and all change sign in the inverted crystal.", "A powder's d is Kurtz and Perry's root mean square over orientations, which ignores phase matching. The largest d is a size, without its sign.", "Miller's ratio is the powder's d over the cube of the mean linear susceptibility.", "Where a cation has a lone pair, as Pb, Bi and Sn can, r²SCAN can greatly overstate the polar distortion, as it did in PbTiO₃ and Sn₂P₂S₆.", "The values leave out spin–orbit coupling.", "The remaining notes are on the crystal's structure and ground state.", "The gap in r²SCAN is typically 20 to 30% too narrow, by our tests.", "With spin–orbit coupling a gap in r²SCAN is usually too narrow, so it needn't be nearer the real one than the gap without."], "values": {"powder_d_pm_per_V": 1.45, "largest_d_with_pump_and_harmonic_polarised_alike_pm_per_V": 2.47, "light_polarised_for_that_d": "at θ = 57° from z and φ = 0° from x", "d_pm_per_V": {"d31": -2.25, "d33": 0.75, "d32": 0.69}, "refractive_indices_for_light_polarised": {"along a": 1.712, "along b": 1.571, "along c": 1.686}, "miller_ratio_pm_per_V": 0.271}, "structure": {"cell": {"a": 9.973, "b": 8.668, "c": 8.098}, "sites": [["Sn", "4a", 0, 0.2233, 0], ["B", "4a", 0, 0.1804, 0.3765], ["B", "8b", 0.136, 0.359, 0.5698], ["B", "8b", 0.2347, 0.2423, 0.312], ["O", "4a", 0, 0.3157, 0.4905], ["O", "8b", 0.1146, 0.1769, 0.2684], ["O", "8b", 0.1515, 0.2759, 0.7227], ["O", "8b", 0.2436, 0.3249, 0.4549], ["F", "4a", 0, 0.0459, 0.4816], ["F", "8b", 0.134, 0.4811, 0.099]], "relaxed_in": "r²SCAN", "starting_structure": "a guess, made by putting other elements into another crystal's structure, and relaxing or resizing it with learned potentials"}, "ground_state": {"method": "r²SCAN", "program": "dft", "energy_above_hull_meV_per_atom": 0, "magnetic_order": "none"}, "run_times": {"this_property": ["r²SCAN DFPT Raman tensors and χ⁽²⁾ with their ground state (32 atoms, 18 k-points, 48-point k-mesh for the density and further k-points of its own for the field's response): 2.4 min on 16 vCPUs (Intel Xeon)."]}}